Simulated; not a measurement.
{"formula": "BaLaAu2Sn2", "space_group": "P-3m1", "property": "magnetic ground state among collinear orders", "method": {"name": "r²SCAN", "program": "dft", "known_error": "On metals with no moment on V to Ni or in an f shell in our tests, it told rightly whether a magnet has a net moment or is an antiferromagnet in 4 of 7, gave moments to 7 of 18 that have no magnetic order, and made weak magnets' moments several times too large. Its competing phases and elements may have used any of our builds. Put on one zero, their energies agreed within 0.13 meV per atom in nine of ten, but about one magnetic run in fifty ended in another state."}, "notes": ["The moments are spins alone, and a site's is that within a sphere whose radius is about 0.4 of its atom's shortest bond.", "The values with spin–orbit coupling rest on a further run, with no atom moved and the spins started along c. All the others leave it out."], "caution": "Some of these results are doubtful; see the notes after them.", "values": {"magnetic_order": "ferromagnetic", "kind_of_order_is_decided_in_this_method": false, "net_moment_μB_per_formula_unit": 0.59, "magnetisation_T": 0.039, "site_moments_μB": {"Ba": 0.04, "La": 0.04, "Au": 0.03, "Sn": 0.07}, "spin_polarisation_at_fermi_level_percent": -39, "with_spin_orbit": {"net_spin_moment_μB_per_formula_unit": 0.66}, "without_it_on_the_same_k_points": {"net_spin_moment_μB_per_formula_unit": 0.62}, "list_of_orders": [{"order": "parallel spins", "energy_meV_per_magnetic_atom": 0}, {"order": "no moments", "energy_meV_per_magnetic_atom": 2.4}]}, "structure": {"cell": {"a": 4.801, "c": 8.738}, "sites": [["Ba", "1a", 0, 0, 0], ["La", "1b", 0, 0, 0.5], ["Au", "2d", "1/3", "2/3", 0.2902], ["Sn", "2d", "1/3", "2/3", 0.7242]], "relaxed_in": "r²SCAN", "starting_structure": "a calculated one from the Alexandria database"}, "ground_state": {"method": "r²SCAN", "program": "dft", "energy_above_hull_meV_per_atom": 15}, "notes_on_the_results": {"notes": ["By their coarse meshes of k-points, the list's energies can be several meV off.", "The polarisation is averaged over about 0.1 eV, and is negative since it favours the minority spin.", "The magnetic order is undecided, since a rougher run with opposed spins, which are slight within the atomic spheres, ended near or below parallel spins and wasn't followed up. The values are for the lowest of the other states. DFT often gives a metal weak moments that the real one lacks, so this one's may not be real.", "No state is clearly lower than this one, of those found from seven collinear starts. The list's distances and energies, per La or Au atom, are from rougher runs with fewer k-points, on the structure relaxed from parallel spins. With the full k-points, and relaxed only where that promised a gain, the best other state lies 4.3 meV per La or Au atom higher. Most of the moment lies outside the spheres of the atoms that count as magnetic, so these energies aren't couplings between those atoms' spins. One rougher run, whose opposed spins are slight within the atomic spheres, ended 1.1 meV per La or Au atom below parallel spins, and isn't counted among the other states. So parallel spins may lead by less or not at all."]}}